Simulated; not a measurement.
{"formula": "Sc8RhAg2", "space_group": "C2/m", "property": "Bader charges", "method": {"name": "r²SCAN, with Bader's analysis of the density", "program": "our DFT code", "known_error": "In our tests on over 100 crystals, our DFT code's and VASP's mean charges of an element differed by 0.01 e in the median, and by about 0.3 e at most, in perchlorates, where our DFT code's match a calculation with all the electrons."}, "notes": ["Sites are numbered by element in the order of the structure's list, and are given only where an element's atoms differ by 0.05 e or more.", "A Bader charge is not an oxidation state: in a salt it's usually smaller, and in an alloy it also counts how the atoms share the space.", "Our own script averages the atoms' charges, and gives any maximum of the density on a bond between two like atoms of a non-metal or metalloid to those atoms.", "Electrons between the atoms, as in an electride, count as an atom's unless the density has a maximum there."], "caution": "The crystal's structure or ground state is in some doubt; see the notes after the results.", "structure": {"cell": {"a": 16, "b": 4.884, "c": 6.411, "beta": 109.18}, "sites": [["Sc", "4i", 0.0931, 0, 0.4358], ["Sc", "4i", 0.1609, 0, 0.9628], ["Sc", "4i", 0.3051, 0, 0.7078], ["Sc", "4i", 0.4746, 0, 0.2143], ["Rh", "2a", 0, 0, 0], ["Ag", "4i", 0.3174, 0, 0.2971]], "relaxed_in": "r²SCAN", "starting_structure": "a calculated one from the Alexandria database"}, "values": {"mean_charges_e": {"Sc": 1.23, "Rh": -3.82, "Ag": -3.02}, "charges_of_unlike_sites_e": {"Sc1": 1.09, "Sc2": 1.34, "Sc3": 1.24, "Sc4": 1.25}, "mean_basin_volumes_Å3": {"Sc": 14.6, "Rh": 42.2, "Ag": 38.7}}, "ground_state": {"method": "r²SCAN", "program": "our DFT code", "energy_above_hull_meV_per_atom": 16, "magnetic_order": "ferromagnetic", "kind_of_order_is_decided_in_this_method": false}, "notes_on_the_results": {"notes": ["The remaining notes are on the crystal's structure and ground state.", "The magnetic order is undecided, since the lowest states are too close to rank with confidence. DFT often gives a metal weak moments that the real one lacks, so this one's may not be real."]}, "run_times": {"this_property": ["Our DFT code, r²SCAN single point with Bader charges (11 atoms, 432 k-points, spin-polarised): 67 s on 16 vCPUs (AMD EPYC)."]}}